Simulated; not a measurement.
{"formula": "RaBi2F8", "space_group": "C2/m", "property": "refractive index and optical absorption", "method": {"name": "r²SCAN with spin–orbit coupling, by independent particles, with the shift that would give HSE06's gap without the coupling, and without excitons, local fields or phonons", "program": "dft", "known_error": "In our tests it missed 15 measured gaps of compounds of Tl, Pb or Bi by 0.4 eV on average, mostly too low, and eight refractive indices were 4% too high."}, "notes": ["Each transition is smeared by 0.1 eV, which limits how well an onset is placed.", "The remaining notes are on the crystal's structure and ground state.", "Nearly all the compounds of Ra from which the hull is built are copies of like elements' compounds, so a missing competing phase is likelier than usual.", "Without spin–orbit coupling, the gap in r²SCAN of a compound of Pb, Bi or Po can be far wider than the real one, as it is in PbTe and Bi₂Te₃.", "With spin–orbit coupling a gap in r²SCAN is usually too narrow, so it needn't be nearer the real one than the gap without."], "values": {"refractive_index_at_long_wavelengths": 1.78, "electronic_permittivity": 3.15, "refractive_index_at_589_nm": 1.81, "refractive_index_at_589_nm_by_polarisation": {"at 39° from a": 1.8, "along b": 1.81, "at 29° from c": 1.82}, "birefringence_at_long_wavelengths": 0.022, "birefringence_at_589_nm": 0.024, "abbe_number": 34, "onset_of_direct_absorption_at_1_per_μm_eV": 5.0, "onset_above_band_gap_eV": 0.1, "onset_of_direct_absorption_at_10_per_μm_eV": 5.32, "direct_absorption_at_589_nm_per_μm": 0, "efficiency_of_an_ideal_solar_cell_0.5_μm_thick_by_direct_absorption_percent": 0.0}, "structure": {"cell": {"a": 7.224, "b": 10.941, "c": 4.418, "beta": 99.84}, "sites": [["Ra", "2a", 0, 0, 0], ["Bi", "4h", 0, 0.3247, 0.5], ["F", "4g", 0, 0.2569, 0], ["F", "4i", 0.3906, 0, 0.2181], ["F", "8j", 0.1862, 0.138, 0.5603]], "relaxed_in": "r²SCAN", "starting_structure": "a guess, made by putting other elements into another crystal's structure, with its cell estimated from like compounds, by learned potentials and a fit to DFT's volumes"}, "ground_state": {"method": "r²SCAN", "program": "dft", "energy_above_hull_meV_per_atom": 0, "magnetic_order": "none"}, "notes_on_the_results": {"notes": ["Every transition is moved up by 0.84 eV, which without the coupling would make the least direct gap 5.74 eV, as in HSE06. The coupling narrows r²SCAN's least direct gap by 0.82 eV, to 4.09 eV, which the shift makes 4.93 eV. It narrows r²SCAN's band gap by 0.78 eV, and the same change turns the 5.68 eV in HSE06 into 4.90 eV.", "Some polarisation reaches 1 per μm at 4.96 eV, and at 5.07 eV all of them do, a spread of 0.11 eV. The first polarisation lies at 19° from c and the last along b, 90° apart.", "Up to 12 eV, the mean ε₂, smoothed by 0.1 eV, has peaks of 2.8 at 5.6 eV, 2.3 at 6.5 eV, 4.0 at 7.8 eV and 2.6 at 9.6 eV.", "Without the coupling, by the same functional and shift, absorption would reach 1 per μm at 6.14 eV, which is 0.46 eV above its band gap of 5.68 eV; the spread between polarisations would be 0.38 eV; the index at 589 nm would be 1.77; the Abbe number would be 44.2; a film's efficiency would be 0.0%."]}, "run_times": {"this_property": ["r²SCAN single point (11 atoms, 75 k-points): 6 s on 4 vCPUs (AMD EPYC).", "HSE06 single point with band energies (11 atoms, 36 k-points, bands at 6 k-points): 9 s on 16 vCPUs (AMD EPYC).", "r²SCAN+SOC single point with band energies (11 atoms, 75 k-points, with a search for the band edges over many further k-points): 2.1 min on 16 vCPUs (AMD EPYC).", "r²SCAN+SOC single point with independent-particle optics (11 atoms, 135 k-points, 3,645-point k-mesh for the optics, 84 empty bands): 22 min on 32 vCPUs (Intel Xeon).", "r²SCAN single point with independent-particle optics (11 atoms, 135 k-points, 3,645-point k-mesh for the optics, 42 empty bands): 1.7 min on 16 vCPUs (AMD EPYC).", "r²SCAN single point with independent-particle optics (11 atoms, 96 k-points, 42 empty bands, k·p interpolation between the k-points): 3.3 min on 4 vCPUs (AMD EPYC).", "Together these used 13 vCPU-hours."]}}